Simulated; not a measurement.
{"formula": "Zn(NO3)2", "space_group": "R-3", "property": "lattice thermal conductivity", "of": {"temperature_K": 600}, "method": {"name": "the phonons' Boltzmann equation with three-phonon, four-phonon and isotope scattering, and wave-like tunnelling between branches, on forces from r²SCAN", "program": "The DFT code, phono3py 4.13 and FourPhonon 1.3, with our own scripts for the force constants", "known_error": "In our tests near 300 K, some in PBEsol, crystals that were too anharmonic for this method or had imaginary modes came out at 0.3 to 4 times the measured value."}, "notes": ["The crystal is taken as perfectly ordered, and any mixing of its elements on one kind of site, as in a solid solution, would usually lower the conductivity, and greatly if their masses differ widely.", "An element's sites are numbered in the order in which the structure lists them.", "Wavevectors q are in the reciprocal axes of the conventional cell.", "The remaining notes are on the crystal's structure and ground state.", "The gap in r²SCAN is typically 20 to 30% too narrow, by our tests."], "caution": "Some of these results are doubtful; see the notes after them.", "structure": {"cell": {"a": 10.478, "c": 12.803}, "sites": [["Zn", "3a", 0, 0, 0], ["Zn", "9e", 0.5, 0, 0], ["N", "6c", 0, 0, 0.335], ["N", "18f", 0.0447, 0.2748, 0.1171], ["O", "18f", 0.0085, 0.8854, 0.6649], ["O", "18f", 0.014, 0.6373, 0.6198], ["O", "18f", 0.0322, 0.6043, 0.1427], ["O", "18f", 0.0685, 0.1692, 0.1146]], "relaxed_in": "r²SCAN", "starting_structure": "a guess, made by putting other elements into another crystal's structure, and relaxing or resizing it with learned potentials"}, "values": {"conductivity_W_per_m_K": null}, "ground_state": {"method": "r²SCAN", "program": "dft", "energy_above_hull_meV_per_atom": 0, "magnetic_order": "none"}, "notes_on_the_results": {"notes": ["The conductivity isn't settled, since the calculation gives its phonons a mean width of 20.5% of their frequencies, counting none as over 100%, which is too wide for the method, whose limit is 8%. That width may be the method's error, since the crystal has stiff bonds, with phonons up to 1482 cm⁻¹, and where such bonds swing, as in a molecular ion, this method can overstate four-phonon scattering. Without four-phonon scattering, whose calculated rates are unsure once they are so high, the mean width would be 6.6%. The fitted force constants give no imaginary phonon.", "The solution itself came to 0.90 W/(m K), as a mean over directions. That and the figures below may be far off, and count as no values. In our tests, crystals that were too anharmonic mostly came out at 0.4 to 0.9 times their measured conductivities, but CuI at 4 times. The force constants were fitted to the forces in 48 randomly displaced supercells, with Born charges found by perturbation theory with r²SCAN.", "By direction, the solution came to 0.91 W/(m K) in the plane of a and b, and 0.89 along c.", "The heat capacity is 3.01 MJ/(m³ K). In displacements as large as classical thermal motion's, the cubic forces are 18% of the harmonic ones. The strongest bonds set that figure, which says little of a loosely held atom. Over all the modes, most of which carry little heat, the phonons' widths are on average 20.5% of their frequencies, and would be 6.6% without four-phonon scattering. Four-phonon collisions make 59% of the scattering of those that carry the heat.", "Half of the heat is carried by phonons below 42 cm⁻¹, and nine tenths below 122, in a spectrum that reaches 1482 and whose widest gap runs from 317 to 740. Half is carried by free paths of over 2.8 nm, in modes that hold 0.45% of the heat capacity. Half is carried by phonons that are faster than 2.2 km/s, and half by those that live longer than 0.86 ps. These medians follow whichever modes still carry the heat, so more scattering can raise them.", "By frequency, in steps of 25 cm⁻¹ from zero, the shares of the heat are 18, 41, 19, 8, 3, 1, 1, 1 and 1%, with 4% above 225. By branch, counted from the lowest at each wavevector, the first 6 carry 29, 24, 22, 3, 2 and 2%, and the other 102 together 18%.", "These are the 8 modes with the largest shares of the heat on this mesh of 225 wavevectors, each with its number of equivalent wavevectors, its frequency, speed and lifetime, and their joint share: branch 3 at q = (1/5, 0, 0), ×6, 34 cm⁻¹, 4.6 km/s, 1.8 ps, 7.7%; branch 1 at q = (1/5, 0, 0), ×6, 15 cm⁻¹, 2.2 km/s, 7.0 ps, 6.7%; branch 2 at q = (1/5, 0, 0), ×6, 18 cm⁻¹, 2.5 km/s, 3.5 ps, 4.5%; branch 2 at q = (1/5, 0, 1/3), ×6, 29 cm⁻¹, 2.9 km/s, 2.6 ps, 4.5%; branch 1 at q = (1/5, 0, 1/3), ×6, 28 cm⁻¹, 2.8 km/s, 2.3 ps, 3.9%; branch 3 at q = (1/5, 0, 1/3), ×6, 53 cm⁻¹, 4.6 km/s, 0.78 ps, 3.4%; branch 1 at q = (0, 1/5, 1/3), ×6, 20 cm⁻¹, 1.9 km/s, 3.8 ps, 2.8%; branch 3 at q = (0, 1/5, 1/3), ×6, 54 cm⁻¹, 4.4 km/s, 0.67 ps, 2.7%. The modes nearest Γ also stand for the longer waves that the mesh misses, so their shares, and those of the lowest frequencies, depend on the mesh. The four-phonon rates are sampled at random, so the lifetime and share of a mode that is scattered mostly that way can be far off.", "It would be 42% higher without four-phonon scattering, the same with one isotope of each element, and the same by relaxation times. Tunnelling between modes gives 76% of it, or 0.69 W/(m K), which is left out of the shares of the heat above. Our own correction for the longest sound waves, which phono3py's mesh samples poorly, gives 4% of the conductivity. In grains of 100 nm, whose walls scatter every phonon, it is 0.89 W/(m K), or 99% as much. That includes 0.69 W/(m K) of tunnelling, which was calculated again with the walls' scattering added to the modes' widths. Of the heat in those grains, tunnelling aside, half is carried below 45 cm⁻¹ and nine tenths below 129, and the lowest three branches carry 74%. With tunnelling, the conductivity within such a grain is 0.90 W/(m K) along a, 0.90 along b and 0.88 along c. Tunnelling isn't calculated again for the mean values without four-phonon scattering and with one isotope of each element, but is held at 0.69 W/(m K).", "By the fitted force constants, the lowest optical mode at Γ is 74 cm⁻¹, with 62% of its kinetic energy on Zn (47% on Zn2 and 14% on Zn1) and 32% on O (11% on O1); and the lowest mode of the waves that double the cell, at q = (1/2, 0, 1/2), is 51 cm⁻¹, moving the atoms mostly perpendicular to c, with 48% of its kinetic energy on O (18% on O4 and 11% on O2), 41% on Zn (22% on Zn2 and 19% on Zn1) and 11% on N (11% on N2). A mode can be low because its atoms are heavy, so these shares needn't show which atom is held most loosely.", "At 600 K its phonons are strongly damped. Heat then also shifts their frequencies, which is left out, and can change the value by a third or more. The widths and the four-phonon share may be too high, and the conductivity too low, since the crystal has stiff bonds, with phonons up to 1482 cm⁻¹, and where such bonds swing, as in a molecular ion, this method can overstate four-phonon scattering.", "A separate calculation of its harmonic spectrum, by frozen waves, found no imaginary mode at its own wavevectors."]}, "run_times": {"this_property": ["Drawing of randomly displaced supercells: 5 s on 4 vCPUs (AMD EPYC).", "r²SCAN single point, 52 runs: from 5 s (108 atoms, 4 k-points) to 25 s (180 atoms, 4 k-points) on 16 vCPUs (AMD EPYC), summing to 12 min.", "r²SCAN DFPT permittivity and Born charges with their ground state (36 atoms, 3×3×3 k-mesh, further k-points of its own for the field's response): 13 s on 16 vCPUs (AMD EPYC).", "phono3py and FourPhonon, phonon Boltzmann transport with three-phonon scattering and randomly sampled four-phonon processes, after a fit of force constants to given forces (36 atoms, 225 three-phonon q-points): 8.6 min on 16 vCPUs (AMD EPYC).", "Together these used 5.6 vCPU-hours."]}}